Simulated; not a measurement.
{"formula": "Zr2Pd", "space_group": "I4/mmm", "property": "phonon-limited electrical resistivity", "method": {"name": "Harmonic phonons and their coupling to the electrons by linear response in r²SCAN, without spin–orbit coupling, and then the Boltzmann equation, whose result our own script scales to the converged plasma energy", "program": "our DFT code", "known_error": "In our tests it gave 0.35 to 1.6 times the measured resistivities of 37 compounds, and typically 0.85 times."}, "notes": ["The mesh of phonons stands for a supercell 13 Å wide. The electrons' smearing of 0.4 eV, with which the phonons were calculated, can hide a weak charge-density wave. For the sums over the Fermi surface, the phonons and their coupling were interpolated onto a much denser mesh.", "The resistivity that is given without an axis is the inverse of the conductivity's mean over directions, the mean free path is a mean too, and the plasma energy a root mean square.", "In our tests on 20 superconductors, λ in r²SCAN was typically 1.5 times the value inferred from experiment."], "caution": "Some of these results are doubtful; see the notes after them.", "structure": {"cell": {"a": 3.333, "c": 10.812}, "sites": [["Zr", "4e", 0, 0, 0.3436], ["Pd", "2a", 0, 0, 0]], "relaxed_in": "r²SCAN", "starting_structure": "a measured one from the Crystallography Open Database"}, "values": {"resistivity_300K_microohm_cm": 21, "resistivity_by_axis_300K_microohm_cm": {"a": 20, "c": 23}, "resistivity_rise_300K_percent_per_K": 0.35, "resistivity_77K_microohm_cm": 3.9, "resistivity_of_8nm_wire_along_best_of_three_axes_300K_microohm_cm": 36, "current_weighted_mean_free_path_300K_nm": 7.5, "drude_lifetime_300K_fs": 11, "electronic_thermal_conductivity_by_wiedemann_franz_300K_W_per_m_K": 35, "plasma_energy_eV": 4.6, "plasma_energy_by_axis_eV": {"a": 4.7, "c": 4.3}, "root_mean_square_fermi_speed_1e6_m_per_s": 0.52, "states_of_both_spins_at_fermi_level_per_eV_per_atom": 0.6, "electron_phonon_coupling_lambda": 0.42, "transport_electron_phonon_coupling": 0.39, "phonon_energy_below_which_half_of_the_transport_coupling_lies_meV": 10, "phonon_energy_below_which_half_of_the_resistivity_at_77K_lies_meV": 9.6}, "ground_state": {"method": "r²SCAN", "program": "our DFT code", "energy_above_hull_meV_per_atom": 0, "magnetic_order": "none"}, "notes_on_the_results": {"notes": ["In μΩ cm, the resistivity is 1207 times the transport coupling, λ_tr, over the square of the plasma energy in eV, times 0.97 for how fully 300 K excites the phonons, and times 0.94 for the rest: the current favours the states that scatter least, and the bands change within kT of the Fermi level. The rise with temperature and the value at 77 K are by Ziman's formula, which at 77 K lay 10 to 80% above the full Boltzmann equation in our tests.", "The wire is a square one along a, the best of three directions at right angles, whose walls scatter every electron diffusely. Wires in other directions may differ: in our two tests on cubic metals, they gave up to 7% more in NiAl, and about twice as much in ReO₃.", "The mean free path isn't scaled to the converged plasma energy, and its convergence with the mesh for the Fermi surface wasn't checked. With an eighth of the points on the mesh for the Fermi surface, the resistivity comes out within 1%, and the wire's differs by under 1%. The full mesh's density of states is within 3% of the converged one. The phonons' own mesh wasn't refined. At q = (0.5, 0, 0.5) in the reciprocal axes of the cell that is given, where a distortion would double the primitive cell, the phonons are merely interpolated, so an instability there could be missed.", "The remaining notes are on the crystal's structure and ground state.", "Only estimates put some other structures of this formula higher, so one may still be lower. They rest partly on a stored DFT result in VASP's r²SCAN, shifted by a fit to the scale of our DFT code's r²SCAN, and partly on a structure that a learned potential relaxed, and DFT didn't."]}, "run_times": {"this_property": ["Our DFT code, r²SCAN single point (3 atoms, 147 k-points): 3 s on 4 vCPUs (AMD EPYC).", "Our DFT code, r²SCAN relaxation (3 atoms, 800 k-points, 4 steps): 6 s on 4 vCPUs (AMD EPYC).", "Our DFT code, r²SCAN relaxation (3 atoms, 3,456 k-points, 4 steps): 6 s on 16 vCPUs (AMD EPYC).", "Our DFT code, r²SCAN DFPT electron–phonon coupling with its ground state, Boltzmann resistivity and Eliashberg equations (3 atoms, 864 k-points, 32-point q-mesh, 16,384-point fine k- and q-mesh): 21 min on 16 vCPUs (AMD EPYC).", "Together these used 5.7 vCPU-hours."]}}